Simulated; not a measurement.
{"material": "amorphous Hf₅₁Zr₄₀Sr₉ oxide", "nominal_atomic_percent": {"Hf": 17.53, "O": 65.64, "Sr": 3.09, "Zr": 13.75}, "how_its_cells_were_made": "The learned potential PET-MAD-S 1.6 cooled 6 melts of about 101 atoms (starting temperature 4200 to 4500 K) at 92 to 99 K/ps, with its pressure corrected to DFT's, to 45% of their starting temperature, and then to 300 K in a few ps. VASP, in r²SCAN+rVV10 without spin, then relaxed each glass's atoms and volume at 0 K. Springs kept the hot anions from pairing. So fast a quench leaves more disorder than a real glass has, and the composition may really crystallise or unmix.", "cell": "Number 4 of 6. One cell's values scatter about the glass's.", "atoms_in_the_cell": {"Hf": 18, "O": 67, "Sr": 3, "Zr": 14}, "structure": {"method": "A learned potential's quench, last relaxed in r²SCAN+rVV10 by our DFT code.", "cubic_cell_side_angstrom": 10.884, "positions_angstrom": {"Hf": [[2.47, 2.29, 10.75], [6.54, 8.05, 5.79], [0.15, 5.58, 10.66], [0.34, 6.63, 2.62], [10.68, 2.66, 8.88], [0.95, 4.25, 5.25], [9.18, 10.3, 7.32], [6.17, 6.0, 3.46], [9.41, 6.97, 5.46], [7.75, 2.94, 9.96], [5.4, 0.24, 4.7], [3.26, 6.95, 10.37], [8.75, 5.73, 8.39], [9.14, 0.54, 0.9], [5.58, 5.56, 7.34], [2.13, 1.79, 3.15], [4.71, 1.26, 8.61], [8.66, 0.85, 4.28]], "O": [[3.55, 2.96, 8.97], [4.09, 6.82, 3.01], [5.34, 9.65, 6.06], [10.28, 5.96, 6.98], [0.49, 2.99, 3.62], [4.02, 10.04, 3.64], [6.39, 4.05, 6.09], [4.15, 5.75, 8.81], [1.56, 0.19, 4.17], [1.28, 1.41, 9.33], [6.64, 1.94, 4.45], [1.93, 5.47, 3.73], [1.66, 6.1, 9.17], [4.46, 5.57, 0.6], [0.95, 3.45, 7.19], [7.74, 6.97, 4.31], [7.19, 10.4, 3.74], [10.81, 9.2, 8.23], [3.07, 3.16, 1.67], [5.97, 8.25, 3.69], [10.41, 4.94, 1.71], [8.82, 3.57, 7.95], [5.95, 9.58, 1.33], [10.03, 1.16, 7.73], [5.48, 10.22, 8.95], [7.67, 6.34, 6.76], [8.32, 9.38, 0.79], [1.88, 6.02, 1.0], [6.81, 4.01, 0.43], [4.89, 1.5, 6.37], [8.77, 1.96, 2.45], [6.59, 2.15, 8.48], [1.66, 8.05, 3.5], [10.51, 10.3, 10.85], [7.84, 7.28, 9.94], [4.87, 4.36, 3.42], [8.41, 8.74, 6.15], [1.2, 3.86, 10.04], [9.59, 2.09, 10.49], [5.1, 6.46, 5.36], [2.64, 8.33, 8.91], [7.34, 1.18, 0.17], [5.6, 7.63, 7.57], [10.14, 10.73, 5.43], [6.88, 6.88, 1.71], [10.62, 7.42, 0.79], [7.56, 4.55, 3.16], [4.2, 1.65, 3.67], [7.77, 0.55, 6.26], [6.82, 5.01, 8.92], [2.73, 8.34, 6.34], [2.54, 3.01, 5.0], [4.02, 4.34, 6.71], [9.12, 2.77, 5.07], [5.24, 7.7, 10.28], [9.8, 7.94, 3.37], [1.95, 5.85, 6.31], [8.26, 9.76, 9.04], [9.68, 10.51, 2.85], [3.25, 0.03, 7.86], [10.28, 6.91, 9.2], [9.38, 4.6, 10.04], [10.31, 5.45, 4.3], [1.62, 1.11, 1.32], [3.99, 1.03, 10.52], [3.06, 8.5, 0.76], [0.17, 8.16, 5.72]], "Sr": [[6.04, 2.38, 2.03], [1.94, 10.2, 10.33], [1.44, 0.95, 6.6]], "Zr": [[3.3, 5.05, 2.17], [6.59, 9.23, 10.29], [0.25, 9.58, 4.06], [7.63, 2.57, 6.57], [2.96, 7.02, 4.85], [4.67, 3.15, 5.16], [2.59, 4.52, 8.15], [7.74, 8.67, 2.68], [6.39, 5.97, 10.78], [9.36, 3.81, 3.13], [4.14, 9.11, 7.71], [9.67, 8.62, 10.18], [4.39, 8.78, 2.26], [0.98, 7.54, 7.59]]}}, "density": {"method": "The volume that VASP's r²SCAN+rVV10 gave after the learned potential's quench.", "known_error": "It was 4% from the measured density (root mean square) in 45 oxide glasses and dense films.", "g_per_cm3": 7.5}, "thermal_conductivity": {"method": "Calculated by the harmonic theory of Allen and Feldman, in r²SCAN+rVV10 without spin, by our plane-wave PAW DFT code. That relaxed the cell's atoms again at its volume, to 0.003 eV/Å, and found its force constants by perturbation theory, at 500 eV and Γ. They were interpolated to 4×4×4 wavevectors, with the long-ranged forces of the Born charges. A mode's diffusivity sums its couplings to the others by the heat flux, and we gave that sum's delta function a Gaussian's standard deviation of 1.1 meV, which is four spacings of the lower half of the modes. The modes have Bose–Einstein statistics, and the structure is frozen at every temperature. Anharmonicity, the long free paths of sound waves, any electrons' heat and a film's interfaces are left out.", "known_error": "It usually reads low, and it failed its check on films. For about 55 bulk oxide glasses at room temperature, it gave a median 0.8 of the measured value, and 0.65 to 1.1 for eight in ten. About a quarter of those were measured as diffusivities, which we multiplied by our own heat capacities. For 19 oxide and nitride films the median was 0.8 too, but that range was 0.5 to 1.6, and it predicted the changes between one laboratory's films no better than assuming none. In–Zn and In–Ga–Zn oxides read 0.45 to 0.75, and no oxide of Hf or Zr could be checked. Other temperatures are nearly unchecked, and the cold values can be much lower still, as Si₃N₄'s was at 100 K.", "at_300_k_w_per_m_k": 0.89, "along_x_y_and_z_at_300_k_w_per_m_k": [0.833, 0.888, 0.949], "by_temperature_w_per_m_k": {"100 K": 0.433, "150 K": 0.607, "200 K": 0.735, "250 K": 0.826, "300 K": 0.89, "400 K": 0.97, "500 K": 1.01, "600 K": 1.04}}, "dielectric_response": {"method": "Perturbation theory in r²SCAN+rVV10 by our DFT code, on a shifted 2×2×2 mesh, with the ions' part from the harmonic modes at Γ. One soft mode can dominate that part in a cell.", "known_error": "These weren't themselves checked against measurements. In 356 oxide cells both constants were a median 2% above those of a method in VASP, whose static constant erred by about 25% against measured oxides. That one was 1.6 to 1.8 times too high for five of nine films with much La or Zr, and only 0.4 to 0.6 of the four highest measured constants, those of Nb₂O₅, SrTa₂O₆, LaLuO₃ and a bismuth borate.", "electronic_dielectric_constant": 4.43, "static_dielectric_constant": 20.7, "mean_born_charges_e": {"Hf": 4.98, "O": -2.54, "Sr": 2.64, "Zr": 5.16}}, "run_times": ["r²SCAN+rVV10 relaxation, perturbation theory with a field and Allen–Feldman sums in our DFT code (102 atoms): 831 s on 16 vCPUs (AMD EPYC)."]}